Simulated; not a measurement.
{"formula": "Sr3W2O9", "space_group": "C2/c", "property": "electronic permittivity and Born charges", "method": {"name": "HSE06 perturbation theory, with the ions held, on the structure from r²SCAN", "program": "dft", "known_error": "In our tests of HSE06 on 19 crystals without moments, the electronic permittivity was typically 2% from the measured one, and at worst 35% too low."}, "notes": ["The indices and the reflectance, at normal incidence, hold well below the gap and above the vibrations, and the polarisability is by Clausius and Mossotti's relation. A single permittivity is a mean over directions, and the single index and the reflectance follow from the mean electronic permittivity. The principal indices are listed lowest first, and the birefringence is their spread.", "Tensors have x along a and y in the plane of a and b, and a Born tensor is that of the atom at its site's listed position, with a row for each direction of the field. An element's sites are numbered in the structure's order.", "The structure's stability wasn't tested in HSE06.", "The values leave out spin–orbit coupling.", "The remaining notes are on the crystal's structure and ground state.", "The measured crystal that matches it was made under high pressure, and may be only metastable at normal pressure.", "In a wide-gap oxide of Ti, V, Nb, Ta, Mo or W, the gap in r²SCAN is typically 0 to 15% below the measured edge of absorption, by our tests."], "values": {"electronic_permittivity": 4.09, "refractive_index": 2.02, "principal_refractive_indices": [1.958, 2.038, 2.068], "birefringence": 0.11, "reflectance_below_the_gap": 0.114, "electronic_polarisability_Å3_per_formula_unit": 21.9, "electronic_permittivity_tensor": [[4.28, 0, 0.01], [0, 4.15, 0], [0.01, 0, 3.83]], "born_charges_e": [{"site": "Sr1", "mean": 2.5, "tensor": [[3.0, 0, 0.02], [0, 2.83, 0], [-0.05, 0, 1.68]]}, {"site": "Sr2", "mean": 2.86, "tensor": [[2.73, -0.07, 0.01], [0.07, 2.75, 0.01], [0.04, -0.14, 3.1]]}, {"site": "W", "mean": 6.7, "tensor": [[7.36, 0.07, 0.05], [-0.15, 6.93, 0.43], [0.05, 0.13, 5.8]]}, {"site": "O1", "mean": -2.75, "tensor": [[-4.21, 0, -1.95], [0, -1.55, 0], [-1.49, 0, -2.5]]}, {"site": "O2", "mean": -2.26, "tensor": [[-3.21, -0.34, -0.78], [-0.3, -1.58, -0.1], [-1.04, -0.18, -1.99]]}, {"site": "O3", "mean": -2.33, "tensor": [[-2.28, 0.79, 0.5], [0.85, -2.58, -0.65], [0.75, -0.87, -2.13]]}, {"site": "O4", "mean": -2.15, "tensor": [[-1.66, 0.55, 0.21], [0.57, -2.95, -0.74], [0.25, -0.95, -1.84]]}, {"site": "O5", "mean": -2.69, "tensor": [[-2.33, 1.01, 0.97], [1.02, -3.21, -1.53], [0.72, -1.12, -2.54]]}]}, "structure": {"cell": {"a": 9.666, "b": 5.586, "c": 13.779, "beta": 103.15}, "sites": [["Sr", "4e", 0, 0.2403, 0.25], ["Sr", "8f", 0.1035, 0.2518, 0.5629], ["W", "8f", 0.1988, 0.2594, 0.844], ["O", "4e", 0, 0.7462, 0.25], ["O", "8f", 0.1163, 0.2059, 0.0906], ["O", "8f", 0.1203, 0.4832, 0.9125], ["O", "8f", 0.1579, 0.0071, 0.406], ["O", "8f", 0.2443, 0.4284, 0.2616]], "relaxed_in": "r²SCAN", "starting_structure": "a measured one from the Crystallography Open Database"}, "ground_state": {"method": "r²SCAN", "program": "dft", "energy_above_hull_meV_per_atom": 17, "magnetic_order": "none"}, "notes_on_the_results": {"notes": ["The field's k-mesh was a little too coarse. So the response is corrected by two thirds of the change that r²SCAN shows from that mesh to a converged one, since HSE06's electronic permittivity changed by about that share in our tests. Uncorrected, its mean is 4.04."]}, "run_times": {"this_property": ["HSE06 single point (28 atoms, 9 k-points): 46 s on 16 vCPUs (Intel Xeon).", "HSE06 DFPT permittivity and Born charges with their ground state (28 atoms, 9 k-points): 5.1 min on 16 vCPUs (AMD EPYC).", "r²SCAN DFPT permittivity and Born charges with their ground state, 2 runs (28 atoms): 73 s (9 k-points) and 5.8 min (30 k-points, 72-point k-mesh for the field's response in a reduced basis) on 16 vCPUs (Intel Xeon).", "Together these used 3.4 vCPU-hours."]}}